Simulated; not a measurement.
{"formula": "KBr", "space_group": "Fm-3m", "property": "relaxed structure and ground state", "method": {"name": "RPBE", "program": "dft", "in_general": "The crystal is relaxed with density functional theory in a plane-wave PAW code, using RPBE, a GGA functional, with spin. DFT starts from a learned potential's guess (PET-MAD or PET-OMat) where that lies near the starting structure, and from the starting structure too where the guess goes far. A few collinear magnetic orders are tried wherever a moment survives, and the relaxation keeps the starting symmetry unless such an order lowers it. All this is at 0 K, for perfectly ordered crystals, without zero-point energy, spin–orbit coupling, a Hubbard U or long-range dispersion forces."}, "values": {"volume_Å3_per_atom": 41.5, "density_g_per_cm3": 2.38, "formation_energy_eV_per_atom": -1.761, "band_gap_eV": 4.39, "least_direct_gap_eV": 4.39, "magnetic_order": "none"}, "structure": {"cell": {"a": 6.924}, "sites": [["K", "4a", 0, 0, 0], ["Br", "4b", 0.5, 0.5, 0.5]], "relaxed_in": "RPBE", "starting_structure": "a measured one from the Crystallography Open Database", "before_relaxation": {"space_group": "Fm-3m", "cell": {"a": 6.585}, "sites": [["K", "4a", 0, 0, 0], ["Br", "4b", 0.5, 0.5, 0.5]]}}, "measured": ["Measured at an unlisted temperature: a = 6.600 Å (Wyckoff, Crystal Structures, volume 1, 1963; COD 9008650). The relaxed volume is 15.5% larger.", "The calculation began from the structure of COD 9009734 (the Crystallography Open Database).", "That cell is probably in kX units, and so 0.2% too short, which makes its volume 0.6% too small."], "notes_on_the_results": {"notes": ["Relaxed KBr: space group Fm-3m, 2 atoms in the primitive cell, 41.50 Å³ per atom, 2.38 g/cm³", "Neighbours: K has 6 Br at 3.46 Å [KBr₆ octahedron]. Br has 6 K at 3.46 Å.", "Formation energy: −1.761 eV per atom, from bcc K (space group Im-3m) and solid Br₂ (space group Cmce).", "Magnetism: no moments survive from a start with parallel spins.", "Band gap (RPBE): 4.39 eV, direct, at Γ."]}, "run_times": {"this_calculation": ["RPBE single point (2 atoms, 5×5×5 k-mesh, spin-polarised): 1 s on 4 vCPUs (Intel Xeon).", "RPBE relaxation, 2 runs (2 atoms): 2 s (5×5×5 k-mesh, 5 steps) and 2 s (8×8×8 k-mesh, 2 steps) on 4 vCPUs (Intel Xeon).", "RPBE single point with band energies, 2 runs (2 atoms, 5×5×5 k-mesh): 1 s (bands at 47 k-points) and 1 s (bands at 2 k-points) on 4 vCPUs (Intel Xeon).", "Together these used 28 vCPU-seconds."]}}